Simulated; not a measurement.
{"formula": "WMo2Al8", "space_group": "C2/m", "property": "relaxed structure and formation energy", "method": {"name": "r²SCAN", "program": "dft", "known_error": "On alloys and other crystals with few anions or none in our tests, it missed measured formation enthalpies by 0.05 eV per atom and volumes by 1.5% on average. Its competing phases and elements may have used one too. Put on one zero, their energies agreed within 0.13 meV per atom in nine of ten, but about one magnetic run in fifty ended in another state."}, "notes": ["A learned potential took the relaxation's first steps, and DFT finished it. No distortion of lower symmetry was looked for, except any that an order of spins or orbitals brings, so the crystal may be unstable against one.", "The values with spin–orbit coupling rest on a further run, with no atom moved. All the others leave it out.", "The hull is built from a list of measured and predicted phases of these elements, in the same method. Most of those were relaxed by a learned potential and then loosely by DFT, which in a few left the potential's cell as it was.", "In our tests the cohesive energies of 22 transition metals missed by 0.4 eV per atom on average, and a compound carries its elements' errors in proportion.", "A label such as Al1 counts that element's sites, in the structure's order.", "The formation energy is relative to bcc W, bcc Mo and fcc Al.", "Our list of phases has no other structure of this formula, so none was compared."], "caution": "Some of these results are doubtful; see the notes after them.", "values": {"formation_energy_eV_per_atom": -0.314, "energy_above_hull_meV_per_atom": 1, "cohesive_energy_eV_per_atom": 4.67, "band_gap_eV": 0.0, "states_at_fermi_level_per_eV_per_atom": 0.05, "unenhanced_sommerfeld_coefficient_mJ_per_K2_per_mol_of_atoms": 0.11, "density_g_per_cm3": 5.99, "volume_Å3_per_atom": 14.9, "magnetic_order": "none", "formation_energy_with_spin_orbit_eV_per_atom": -0.307, "band_gap_with_spin_orbit_eV": 0.0, "states_at_fermi_level_with_spin_orbit_per_eV_per_atom": 0.05, "dimensions_of_bonding": 3, "is_polar": false, "nearest_neighbours_Å": {"Mo–Al": 2.54, "W–Al": 2.64, "Al–Al": 2.65}, "neighbours": {"W": "12 Al at 2.64 to 2.97 Å [cuboctahedron]", "Mo": "11 Al at 2.54 to 2.95 Å and 1 Mo at 3.33 Å", "Al1": "8 Al at 2.68 to 2.86 Å, 3 Mo (2 at 2.69 and 1 at 2.77 Å) and 1 W at 2.97 Å [cuboctahedron]", "Al2": "8 Al at 2.65 to 2.92 Å, 1 Mo at 2.72 Å and 3 W (2 at 2.78 and 1 at 2.81 Å) [cuboctahedron]", "Al3": "7 Al at 2.68 to 2.92 Å and 5 Mo (2 at 2.78, 2 at 2.85 and 1 at 2.95 Å) [cuboctahedron]", "Al4": "2 Mo at 2.54 Å, 2 W at 2.64 Å and 8 Al at 2.76 to 2.92 Å [cuboctahedron]"}, "shortest_distances_of_other_pairs_Å": {"W–W": 3.64, "W–Mo": 3.68}, "lowest_mixture_of_other_formulas": [{"formula": "Mo3Al8", "space_group": "C2/m", "share_of_atoms": 0.5, "formation_energy_eV_per_atom": -0.372, "structure_is_from": "the Materials Project"}, {"formula": "W2MoAl8", "space_group": "C2/m", "share_of_atoms": 0.5, "formation_energy_eV_per_atom": -0.259, "structure_is_from": "OQMD"}], "energy_above_that_mixture_meV_per_atom": 1}, "structure": {"cell": {"a": 9.154, "b": 3.639, "c": 10.026, "beta": 100.98}, "sites": [["W", "2a", 0, 0, 0], ["Mo", "4i", 0.0953, 0, 0.6592], ["Al", "4i", 0.1859, 0, 0.2768], ["Al", "4i", 0.2726, 0, 0.9103], ["Al", "4i", 0.3679, 0, 0.5419], ["Al", "4i", 0.4609, 0, 0.1807]], "relaxed_in": "r²SCAN", "before_relaxation": {"source": "a calculated one from the Open Quantum Materials Database", "space_group": "C2/m", "cell": {"a": 9.211, "b": 3.661, "c": 10.081, "beta": 100.83}, "sites": [["W", "2a", 0, 0, 0], ["Mo", "4i", 0.0954, 0, 0.6589], ["Al", "4i", 0.1856, 0, 0.2771], ["Al", "4i", 0.2729, 0, 0.9103], ["Al", "4i", 0.368, 0, 0.5419], ["Al", "4i", 0.4597, 0, 0.1805]]}}, "notes_on_the_results": {"notes": ["The states at the Fermi level are averaged over about 0.1 eV. Its bands overlap so little that this average may be what gives it most of them, so they and the Sommerfeld coefficient are only rough.", "The relaxed crystal is itself among the listed phases, one from OQMD.", "No moments survive from a start with parallel spins.", "It has no gap, as the valence and conduction bands overlap, by at least 0.20 eV.", "With spin–orbit coupling it has no gap, as the valence and conduction bands overlap by at least 0.19 eV. Without it there is none, as they overlap by at least 0.20 eV. The two overlaps come from different k-points, so a change in them needn't all be the coupling's.", "Its bands, in r²SCAN, touch or overlap only slightly, and that functional can close a real gap."]}, "run_times": {"relaxation_and_ground_state": ["The learned potential PET-MAD, first guess at the structure, which DFT may not use (11 atoms): 10 s on 4 vCPUs (Intel Xeon).", "r²SCAN single point, 2 runs (11 atoms): 9 s (200 k-points, light settings) and 16 s (80 k-points, spin-polarised) on 4 vCPUs (AMD EPYC).", "r²SCAN single point, 2 runs (11 atoms): 7 s (540 k-points) and 9 s (200 k-points, spin-polarised, light settings) on 16 vCPUs (AMD EPYC).", "r²SCAN relaxation (11 atoms, 240 k-points, 6 steps): 14 s on 16 vCPUs (AMD EPYC).", "r²SCAN single point with band energies, 2 runs (11 atoms, 300 k-points): 16 s (bands at 424 k-points) and 27 s (bands at 1,235 k-points) on 16 vCPUs (AMD EPYC).", "r²SCAN single point with band energies, 2 runs (11 atoms, 300 k-points): 13 s (bands at 11 k-points) and 14 s (bands at 13 k-points) on 4 vCPUs (AMD EPYC).", "r²SCAN single point with density of states (11 atoms, 128 k-points, 1,024-point k-mesh for the density of states): 9 s on 16 vCPUs (AMD EPYC).", "r²SCAN+SOC single point with density of states (11 atoms, 128 k-points, 1,024-point k-mesh for the density of states): 25 s on 16 vCPUs (AMD EPYC).", "r²SCAN+SOC single point with band energies (11 atoms, 128 k-points, bands at 14 k-points): 9 s on 16 vCPUs (AMD EPYC).", "Together these used 35 vCPU-minutes."]}}